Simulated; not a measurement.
{"formula": "Sr3Zn2In4", "space_group": "C2/m", "property": "electric field gradients and quadrupole couplings", "method": {"name": "r²SCAN", "program": "dft", "known_error": "In our tests on 74 crystals, 83 quadrupole couplings of various elements lay typically 10% from the measured ones, and within 25% four times in five, though small ones can be far off."}, "notes": ["The gradients are for atoms at rest. Vzz is the tensor's principal value of largest size. A coupling is the size of eQVzz/h, for the isotope's tabulated quadrupole moment Q (Stone, IAEA, INDC(NDS)-0833, 2021). A site's number counts its element's sites in the structure's order.", "Spin–orbit coupling is left out, which can move the gradients at and beside In. In our tests it moved some heavy elements' by next to nothing, and Bi's in Bi₂Se₃ by over half."], "caution": "Some of these results are doubtful; see the notes after them.", "values": {"sites": {"Sr1": {"Vzz_1e21_V_per_m2": -4.14, "asymmetry": 0.63, "isotope": "87Sr", "quadrupole_coupling_size_MHz": 30.5, "highest_NQR_line_MHz": 4.92}, "Sr2": {"Vzz_1e21_V_per_m2": 1.85, "asymmetry": 0.54, "isotope": "87Sr", "quadrupole_coupling_size_MHz": 13.6, "highest_NQR_line_MHz": 2.22}, "Zn": {"Vzz_1e21_V_per_m2": 4.44, "asymmetry": 0.27, "isotope": "67Zn", "quadrupole_coupling_size_MHz": 13.1, "highest_NQR_line_MHz": 3.87}, "In1": {"Vzz_1e21_V_per_m2": 12.2, "asymmetry": 0.82, "Vzz_axis": "at 87° to its shortest bond (to Zn)", "isotope": "115In", "quadrupole_coupling_size_MHz": 227, "highest_NQR_line_MHz": 35.8}, "In2": {"Vzz_1e21_V_per_m2": 5.57, "asymmetry": 0.66, "Vzz_axis": "at 84° to its shortest bond (to Zn)", "isotope": "115In", "quadrupole_coupling_size_MHz": 104, "highest_NQR_line_MHz": 16.7}}}, "structure": {"cell": {"a": 11.775, "b": 4.848, "c": 9.413, "beta": 106.59}, "sites": [["Sr", "2a", 0, 0, 0], ["Sr", "4i", 0.362, 0, 0.318], ["Zn", "4i", 0.3389, 0, 0.6728], ["In", "4i", 0.095, 0, 0.4149], ["In", "4i", 0.276, 0, 0.9293]], "relaxed_in": "r²SCAN", "starting_structure": "a calculated one from the Alexandria database"}, "ground_state": {"method": "r²SCAN", "program": "dft", "energy_above_hull_meV_per_atom": 27, "magnetic_order": "none"}, "notes_on_the_results": {"notes": ["By Löwdin's projections, In1's p orbital along the axis of Vzz holds 0.78 electrons, and the two across it 0.90 each on average; In2's p orbital along the axis of Vzz holds 0.85 electrons, and the two across it 0.82 each on average. These counts move charge from anions to cations, so they compare only between sites with like neighbours, and to about 0.03 electron. In our tests an imbalance of under 0.2 electron followed the gradient poorly.", "At Sr1, Sr2 and Zn, a coarser mesh of k-points may change the gradient by up to a quarter, or by 0.04 × 10²¹ V/m² where it is small.", "Where the asymmetry is near 1, Vzz's sign and axis say little.", "The remaining notes are on the crystal's structure and ground state.", "Started from a learned potential's guess instead, DFT relaxes the crystal into another form, with space group C2/m and 28.00 Å³ per atom, which is 15 meV per atom lower.", "Another structure of this formula, one from Alexandria in space group C2/m too but with its atoms arranged differently, lies 15 meV per atom below the crystal."]}, "run_times": {"this_property": ["r²SCAN single point with electric field gradients, 2 runs (9 atoms): 21 s (768 k-points) and 37 s (1,600 k-points) on 16 vCPUs (AMD EPYC).", "r²SCAN single point (9 atoms, 400 k-points): 17 s on 16 vCPUs (AMD EPYC).", "Together these used 20 vCPU-minutes."]}}